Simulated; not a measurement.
{"step": "MoO2(acac)2* → MoO2(CH3C(O)CC(CH3)O)(acac)* + H*", "covered_by": "NH*, 16 in the cell, or 9.1 a nm²", "abbreviations": {"acac": "acetylacetonate, C5H7O2"}, "face": "Mo(110)", "about": "Part of a network of reactions for the thermal atomic layer deposition of Mo on itself. The slab was cut from the crystal at rev-vdW-DF2's lattice (a = 3.149 Å), and is 6.7 Å thick, with its lowest 50% of atoms held. In rev-vdW-DF2's tests of this slab with Cl, CO and an adatom, a finer k-mesh than the energies' moved an energy of adsorption by up to 0.03 eV (1.5%), a wider cell (where the site was the same) by 0.02 eV (0.8%), and more held layers by 0.02 eV (0.9%), where the percentages are of those energies' mean size. ", "method": "Plane-wave PAW DFT in our DFT code. rev-vdW-DF2 made the structures and vibrations, from starts that learned potentials proposed, and r²SCAN+rVV10, optB88-vdW and RPBE are single points on those structures. optB88-vdW is close kin to rev-vdW-DF2, so their agreement shows little. RPBE has no dispersion, so it binds large fragments too weakly, to the slab and to each other. A star marks what is adsorbed. Energies are electronic, with no zero-point energy unless they say so. PET-MAD ran with D3 dispersion. The slab is Mo100, with its lowest 50 atoms held, in a cell of 1.75 nm² by 25 Å, with a dipole correction. Its k-mesh is 2×2 shifted for structures and 3×3 for energies, which are extrapolated from a Gaussian smearing of 0.2 eV. Each energy had a search for lower electronic states. rev-vdW-DF2's also tested for a magnet, and the other methods have spin only where it found one. In a bond or a structure the slab's atoms are marked (s) and the layer's (l), and z is from the slab's highest atom under the layer alone. Atoms count as bonded within 1.22 times the sum of their covalent radii plus 0.1 Å, and hollows of different stacking aren't told apart. Wavenumbers are with the slab held still, so by the reduced mass the stretch of a bond to one of its atoms is too low, by up to about half where that atom is much the lighter. The layer is held still too, so the stretch of a heavy atom's bond to one of its light atoms can be several times too low. The layer's copies are spectators, and whatever the equation names is added to them. Every structure has that same count, which stay whole on the slab but are arranged anew, and its energy is taken against the layer alone, as its own search arranged it, which needn't be the lowest way. What is added can squeeze the spectators into the rest of a small cell, which can cost more than on a wide face at this coverage. Only a metal atom that is added, bare or in a complex, may bond to spectators, and not if one of its ligands is their like. Any other bond to one counts as another species, and so as another step. Whether such a layer would form, or last at a process's temperature, isn't tested here. Each reactant and product is at its lowest found, in a cell of its own with the whole layer. But MoO2(acac)2* was sought by landing the free molecule, so a lower form may lie behind a barrier. A path may pass through such a form, and the values still count from the given one.", "the_layer_alone_in_rev-vdW-DF2": {"copies_by_their_bonds": {"N to 3 Mo": 11, "N to 4 Mo": 5}}, "search": "The learned potential PET-MAD began 18 scans and 40 guesses with the bonds half made, tried tops in 64 further arrangements of the spectators, and refined the lowest. DFT tried 2 of its lowest paths, and a lower one may exist. Moves between sites, of the spectators too, are taken to be faster than the step.", "known_errors": ["Against 15 barriers of small molecules on Ru, Rh, Ir and NiAl, derived from measurements (three are those of functionals that match molecular beams, one of them RPBE), the mean absolute error was 0.41 eV (46% of the mean size) in rev-vdW-DF2, 0.50 (55%) in r²SCAN+rVV10, 0.35 (39%) in optB88-vdW and 0.16 (18%) in RPBE. On average rev-vdW-DF2 put the 7 from the gas 0.56 eV (77%) too low, the 5 splittings on the surface 0.29 eV (31%) too low and the 3 recombinations 0.28 eV (22%) too high. In rev-vdW-DF2, 29 differences between them of over 0.2 eV (0.87 on average) were 58% off, and 86% had the right sign. So rev-vdW-DF2 missed our pass mark (0.2 eV and 25%, with differences under 50% off and 85% right in sign). RPBE met it. Trends between faces are barely tested. No measured case had a halogen, a precursor or a large ligand, or was on Mo or a silicide.", "In all 26 whole reactions that were checked against tabulated enthalpies (of metal halides, carbonyls and RuO₄), all four methods put the way from the gaseous precursor to the film too far uphill, by a mean 1.6 to 1.9 eV a molecule (47% to 57% of the mean size). Their spread doesn't show this error, and how it's shared among the steps is unknown.", "That check is of clean faces. Among spectators only two values were checked, water's binding among O on Ru and CO's barrier to burning among O on Rh (with 0.44 of a layer, against the measured 0.5), and the mean absolute error was 0.18 eV (20% of the mean size) in rev-vdW-DF2, 0.33 (37%) in r²SCAN+rVV10, 0.18 (21%) in optB88-vdW and 0.27 (30%) in RPBE. These are too few for a pass.", "A lower arrangement may exist. A fragment that is no step's reactant has seldom had such a start.", "Of 161 random states and tops on covered faces, a search twice as long from another seed found one lower by over 0.1 eV for 29 (18%), by 1.12 eV at most, and only a higher one for 25. It found one for 1 of the 2 that had none.", "In 14 random cases with no spin in the narrower cells, VASP's r²SCAN+rVV10 gave the saddles' heights over their two ends within 0.008 eV of this program's on average (1.0% of their mean size), and 0.04 eV at worst."], "outcome": "The top is a saddle that was converged on DFT's forces, with a negative curvature along its mode. DFT relaxations from its two sides gave the structures before and after it. Those could stop at 0.05 eV/Å, so either may be a shelf and no true minimum.", "top_above_the_reactants_eV": {"covered": {"rev-vdW-DF2": 0.78, "r²SCAN+rVV10": 0.83, "optB88-vdW": 0.9, "RPBE": 0.89, "range": "0.12 eV, 14% of their mean size (0.12 eV without RPBE)"}, "clean": {"r²SCAN+rVV10": 0.68, "optB88-vdW": 0.68, "RPBE": 0.7}}, "top_above_the_free_molecule_eV": {"covered": {"rev-vdW-DF2": -4.05, "r²SCAN+rVV10": -4.68, "optB88-vdW": -3.87, "RPBE": 0.13, "range": "4.81 eV, 151% of their mean size (0.81 eV without RPBE)", "signs": "differ, but only by RPBE's"}, "clean": {"rev-vdW-DF2": -5.41, "r²SCAN+rVV10": -5.99, "optB88-vdW": -5.27, "RPBE": -2.04}}, "rise_of_the_top_from_the_clean_face_eV": {"r²SCAN+rVV10": 1.3, "optB88-vdW": 1.41, "RPBE": 2.16, "signs": "agree"}, "rates": {"about": "By transition-state theory, at kT/h over the highest in free energy of the top and the two sides, with no tunnelling, diffusion or count of equivalent paths. Where two fragments meet, a constant is per site, and is to be multiplied by both coverages. The adsorbate's atoms vibrate harmonically on a rigid slab, with imaginary modes and those under 50 cm⁻¹ raised to that, which understates the entropy of what is loosely bound. They leave out the layer's own vibrations and the entropy of its arrangements. The products apart have no energy here, so no rise to them is counted.", "°C": [200, 300, 400], "forward": {"rev-vdW-DF2_zero_point_change_to_the_top_eV": -0.15, "rev-vdW-DF2_prefactor_over_the_top_at_300_°C_per_s": "6.7e+12", "log10_rate_constant_per_s": {"rev-vdW-DF2": [6.0, 7.3, 8.2], "r²SCAN+rVV10": [5.5, 6.8, 7.8], "optB88-vdW": [4.8, 6.3, 7.3], "RPBE": [4.9, 6.3, 7.3], "range": [1.2, 1.0, 0.9], "range_without_RPBE": [1.2, 1.0, 0.9]}}, "from_the_gas": {"about": "Of an ideal gas that is trapped at every collision, and then either leaves or takes this step, on 15 sites a nm². It assumes a free way to where the path begins, which may be a ready hole in the layer, so the real chance may be orders of magnitude lower.", "collisions_per_site_and_s_at_10_Pa": [4500.0, 4100.0, 3700.0], "log10_chance_per_collision_if_the_way_in_is_free": {"rev-vdW-DF2": [0.0, 0.0, 0.0], "r²SCAN+rVV10": [0.0, 0.0, 0.0], "optB88-vdW": [0.0, 0.0, 0.0], "RPBE": [-10.0, -9.9, -9.9], "range": [10.0, 9.9, 9.9], "range_without_RPBE": [0.0, 0.0, 0.0]}}}, "in_rev-vdW-DF2": {"apart": {"MoO2(acac)2*": "Mo to 4 Mo; C to 2 Mo; C to 1 Mo; O to 1 Mo; O to 3 Mo (×2)"}, "along_the_path": {"before": {"eV_against_the_top_on_the_structures_mesh": -0.78, "parting_C8–H9_Å": 1.12, "bonded": "Mo to 4 Mo; C to 3 Mo; C to 1 Mo; O to 1 Mo; O to 3 Mo (×2)"}, "top": {"eV_against_the_top_on_the_structures_mesh": 0.0, "parting_C8–H9_Å": 1.6, "bonded": "Mo to 4 Mo; C to 3 Mo; H to 2 Mo; C to 1 Mo; O to 1 Mo; O to 3 Mo (×2)"}, "after": {"eV_against_the_top_on_the_structures_mesh": -0.71, "parting_C8–H9_Å": 3.46, "bonded": "Mo to 4 Mo; C to 3 Mo; H to 2 Mo; C to 1 Mo; O to 1 Mo; O to 3 Mo (×2)"}}, "at_the_top": {"bonds_to_the_slab_Å": {"Mo1–Mo(s)": [2.58, 3.02, 3.05, 3.36], "C8–Mo(s)": [2.21, 2.43, 2.44], "H9–Mo(s)": [1.86, 2.07], "C10–Mo(s)": [2.2], "O15–Mo(s)": [2.08], "O30–Mo(s)": [2.1, 2.1, 2.17], "O31–Mo(s)": [2.08, 2.09, 2.1]}, "own_bonds_Å": {"C2–C6": 1.5, "Mo1–O7": 2.09, "C6–O7": 1.3, "C6–C8": 1.45, "C8–C10": 1.54, "C10–C11": 1.52, "Mo1–O15": 2.06, "C10–O15": 1.41, "C16–C20": 1.51, "Mo1–O21": 2.08, "C20–O21": 1.29, "C20–C22": 1.4, "C22–C24": 1.41, "C24–C25": 1.5, "Mo1–O29": 2.11, "C24–O29": 1.28, "Mo1–O30": 2.16, "Mo1–O31": 2.03}, "bader_charge_e": -2.87, "bader_charges_e": {"Mo1": 1.76, "C2": 0.01, "C6": 0.7, "O7": -1.1, "C8": -0.48, "C10": 0.26, "C11": 0.02, "O15": -1.07, "C16": 0.01, "C20": 0.74, "O21": -1.13, "C22": -0.05, "C24": 0.77, "C25": 0.01, "O29": -1.11, "O30": -1.1, "O31": -1.08}, "work_function_eV": {"the_layer_alone": 3.08, "with_it": 3.04}, "wavenumbers_cm-1": "1103i 51 61 69 92 103 110 120 134 148 154 164 168 192 212 225 231 241 246 256 283 289 297 309 334 358 391 408 412 424 441 463 478 485 491 528 555 557 565 579 596 637 656 664 750 761 852 903 925 929 974 986 990 998 1003 1008 1009 1025 1061 1099 1175 1247 1260 1296 1326 1329 1335 1344 1380 1409 1411 1418 1423 1427 1427 1431 1438 1439 1497 1516 2908 2909 2921 2941 2961 2977 2986 2990 2997 3040 3040 3091 3099", "to_the_nearest_spectators_Å": ["H5–H(l) 1.97", "H5–H(l) 2.13", "H26–H(l) 2.15"], "structure_Å": "Mo1 0.00 0.00 2.12; C2 3.60 -1.91 3.42; H3 4.07 -1.42 4.29; H4 2.99 -2.75 3.80; H5 4.38 -2.28 2.75; C6 2.73 -0.91 2.73; O7 1.58 -0.70 3.30; C8 3.13 -0.04 1.65; H9 4.62 0.46 1.34; C10 2.70 1.41 1.97; C11 3.24 2.00 3.26; H12 2.72 1.55 4.12; H13 4.32 1.81 3.37; H14 3.06 3.09 3.29; O15 1.30 1.59 1.97; C16 -2.32 2.61 4.77; H17 -1.61 2.89 5.57; H18 -3.32 2.54 5.19; H19 -2.29 3.43 4.02; C20 -1.87 1.32 4.13; O21 -0.79 1.41 3.44; C22 -2.60 0.14 4.34; H23 -3.50 0.21 4.95; C24 -2.19 -1.13 3.92; C25 -3.03 -2.33 4.27; H26 -3.64 -2.58 3.38; H27 -3.71 -2.14 5.11; H28 -2.39 -3.19 4.49; O29 -1.14 -1.39 3.22; O30 -1.97 0.14 1.23; O31 0.49 -1.72 1.16; Mo(s) 0.93 1.89 -0.06; Mo(s) 1.97 -0.88 -0.03; Mo(s) -1.82 1.79 -0.06; Mo(s) -0.75 -0.77 -0.22; Mo(s) 3.61 1.67 -0.01; Mo(s) 4.69 -0.75 -0.08; Mo(s) -3.45 -0.75 -0.09; Mo(s) 0.18 -3.38 -0.09; H(l) 6.17 -1.68 2.22; H(l) 4.23 -4.34 2.22; H(l) -3.85 -4.34 2.17"}}, "doubts": ["The barrier to getting through the layer from the gas has no estimate here, and may be what limits this step.", "Some of these results are doubtful; see the notes after them."], "notes_on_the_results": {"doubts": ["In rev-vdW-DF2 1 of 4 starts of MoO2(acac)2* on the clean face didn't stay as they were. The lowest of those became MoO(acac)2* + O*, 0.04 eV below the given state, which may be short-lived."]}, "run_times": ["a search for a fragment's layers with the learned potential PET-MAD (158 atoms): 1,638 s on 16 vCPUs (AMD EPYC).", "anneals by molecular dynamics, and relaxations with a learned potential, and not DFT (132 atoms): 91 s on one shared H100.", "relaxations with a learned potential, and not DFT (132 atoms): 2 s on one shared H100.", "rev-vdW-DF2 relaxation of a slab in our DFT code, 5 runs (132 atoms): 108 to 165 s each on 16 vCPUs (AMD EPYC).", "rev-vdW-DF2 single point on a slab in our DFT code, with a search for lower electronic states, 3 runs (132 atoms): 90 to 723 s each on 16 vCPUs (AMD EPYC).", "a search for a fragment's poses with the learned potential PET-MAD (131 atoms): 2,301 s on 16 vCPUs (AMD EPYC).", "a search for a step's saddles with the learned potential PET-MAD, 2 runs (131 to 163 atoms): 603 to 2,481 s each on 16 vCPUs (AMD EPYC, Intel Xeon).", "a search for a fragment's poses among spectators with the learned potential PET-MAD (163 atoms): 3,270 s on 16 vCPUs (AMD EPYC).", "rev-vdW-DF2 search for a saddle and its ends in our DFT code, with the learned potential PET-MAD choosing the steps (163 atoms): 3,169 s on 16 vCPUs (AMD EPYC).", "r²SCAN+rVV10 single point on a slab in our DFT code, with a search for lower electronic states, 2 runs (132 to 163 atoms): 442 to 503 s each on 16 vCPUs (AMD EPYC).", "optB88-vdW single point on a slab in our DFT code, with a search for lower electronic states, 2 runs (132 to 163 atoms): 181 to 284 s each on 16 vCPUs (AMD EPYC, Intel Xeon).", "RPBE single point on a slab in our DFT code, with a search for lower electronic states, 2 runs (132 to 163 atoms): 142 to 176 s each on 16 vCPUs (AMD EPYC).", "a run of our DFT code that needed more memory (163 atoms): 1,401 s on 16 vCPUs (Intel Xeon).", "rev-vdW-DF2 single point on a slab in our DFT code, with a search for lower electronic states (163 atoms): 349 s on 32 vCPUs (AMD EPYC).", "rev-vdW-DF2 force constants of an adsorbate by finite differences in our DFT code, 6 runs (163 atoms): 1,388 to 4,395 s each on 16 vCPUs (AMD EPYC, Intel Xeon)."]}